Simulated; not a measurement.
{"formula": "C24H24O18Yb2", "space_group": "P-1", "property": "electric field gradients and quadrupole couplings", "method": {"name": "r²SCAN+rVV10", "program": "dft", "known_error": "In our tests on 74 crystals, none a known magnet or with a U, 83 quadrupole couplings lay typically 10% from the measured ones, but small ones can be far off, and in four salts with nearly degenerate d orbitals Fe's Mössbauer splittings were mostly 1.6 to 3 times too large."}, "notes": ["The gradients are for atoms at rest. Vzz is the tensor's principal value of largest size. A coupling is the size of eQVzz/h, for the isotope's tabulated quadrupole moment Q (Stone, IAEA, INDC(NDS)-0833, 2021). A site's number counts its element's sites in the structure's order.", "Spin–orbit coupling is left out, which can move the gradients at and beside Yb. In our tests it moved some heavy elements' by next to nothing, and Bi's in Bi₂Se₃ by over half.", "The gradients are those of the magnetic state, whose order, uneven filling of the orbitals or slight distortion can give a site a gradient or an asymmetry that the structure's symmetry forbids. Where it makes a site's atoms differ, the largest is given. An NQR line leaves out the hyperfine field of that order, which would split it.", "Our tests had no ²H. Where water or a CH₃, NH₃ or NH₄ group turns, a measured coupling is an average, and can be far smaller.", "The remaining notes are on the crystal's structure and ground state.", "r²SCAN binds trivalent Yb too weakly, by about 0.6 eV for each Yb atom beyond its usual error, and divalent YbCl₂ by 0.4, in our tests against measurement. It also puts Yb's filled 4f levels too high, which narrows the gap of a compound of divalent Yb or closes it.", "Beside the open 4f shell of trivalent Ce, Eu or Yb, the gap in r²SCAN+rVV10 usually opens at the 4f levels, and was 4 to 8 times too narrow in our tests on five oxides.", "r²SCAN+rVV10 can choose the wrong magnetic order, or give one to a crystal that really has none."], "caution": "Some of these results are doubtful; see the notes after them.", "structure": {"cell": {"a": 7.87, "b": 9.044, "c": 10.423, "alpha": 71.35, "beta": 72.39, "gamma": 75.39}, "sites": [["Yb", "2i", 0.2342, 0.1994, 0.4959], ["H", "2i", 0.0243, 0.4545, 0.6262], ["H", "2i", 0.1166, 0.7446, 0.8479], ["H", "2i", 0.0579, 1.0055, 0.1715], ["H", "2i", 0.1007, 0.8864, 0.6146], ["H", "2i", 0.2041, 0.6089, 0.0724], ["H", "2i", 0.1568, 0.1133, 0.9129], ["H", "2i", 0.2042, 0.5129, 0.5275], ["H", "2i", 0.3127, 0.8461, 0.5877], ["H", "2i", 0.3881, 0.2622, 0.0983], ["H", "2i", 0.4632, 0.6652, 0.4928], ["H", "2i", 0.4644, 0.4399, 0.3781], ["H", "2i", 0.5262, 0.6414, 0.1602], ["C", "2i", 0.0654, 0.638, 0.9149], ["C", "2i", 0.0494, 0.4243, 0.1254], ["C", "2i", 0.1144, 0.5626, 0.04], ["C", "2i", 0.1064, 0.3438, 0.2578], ["C", "2i", 0.1806, 0.9497, 0.1113], ["C", "2i", 0.2183, 0.7481, 0.3338], ["C", "2i", 0.2343, 1.0084, 0.9679], ["C", "2i", 0.2846, 0.8167, 0.181], ["C", "2i", 0.389, 0.9303, 0.8919], ["C", "2i", 0.4438, 0.743, 0.1058], ["C", "2i", 0.4388, 0.9863, 0.7362], ["C", "2i", 0.4929, 0.7975, 0.9617], ["O", "2i", 0.0555, 0.794, 0.3896], ["O", "2i", 0.0798, 0.2047, 0.3246], ["O", "2i", 0.1513, 0.4181, 0.5879], ["O", "2i", 0.1854, 0.4161, 0.3034], ["O", "2i", 0.2113, 0.9333, 0.5806], ["O", "2i", 0.3248, 0.6436, 0.3997], ["O", "2i", 0.3562, 0.1186, 0.6798], ["O", "2i", 0.444, 0.1026, 0.3309], ["O", "2i", 0.4933, 0.3299, 0.4298]], "relaxed_in": "r²SCAN+rVV10", "starting_structure": "a measured one from the Crystallography Open Database"}, "values": {"sites": {"Yb": {"Vzz_1e21_V_per_m2": null}, "H1": {"Vzz_1e21_V_per_m2": 3.79, "asymmetry": 0.11, "isotope": "2H", "quadrupole_coupling_size_MHz": 0.262, "highest_NQR_line_MHz": 0.204}, "H2": {"Vzz_1e21_V_per_m2": 2.87, "asymmetry": 0.05, "isotope": "2H", "quadrupole_coupling_size_MHz": 0.198, "highest_NQR_line_MHz": 0.151}, "H3": {"Vzz_1e21_V_per_m2": 2.89, "asymmetry": 0.05, "isotope": "2H", "quadrupole_coupling_size_MHz": 0.2, "highest_NQR_line_MHz": 0.152}, "H4": {"Vzz_1e21_V_per_m2": 3.29, "asymmetry": 0.15, "isotope": "2H", "quadrupole_coupling_size_MHz": 0.227, "highest_NQR_line_MHz": 0.179}, "H5": {"Vzz_1e21_V_per_m2": 2.84, "asymmetry": 0.04, "isotope": "2H", "quadrupole_coupling_size_MHz": 0.196, "highest_NQR_line_MHz": 0.149}, "H6": {"Vzz_1e21_V_per_m2": 2.85, "asymmetry": 0.04, "isotope": "2H", "quadrupole_coupling_size_MHz": 0.197, "highest_NQR_line_MHz": 0.15}, "H7": {"Vzz_1e21_V_per_m2": 3.02, "asymmetry": 0.15, "isotope": "2H", "quadrupole_coupling_size_MHz": 0.209, "highest_NQR_line_MHz": 0.164}, "H8": {"Vzz_1e21_V_per_m2": 3.78, "asymmetry": 0.12, "isotope": "2H", "quadrupole_coupling_size_MHz": 0.261, "highest_NQR_line_MHz": 0.204}, "H9": {"Vzz_1e21_V_per_m2": 2.99, "asymmetry": 0.04, "isotope": "2H", "quadrupole_coupling_size_MHz": 0.206, "highest_NQR_line_MHz": 0.157}, "H10": {"Vzz_1e21_V_per_m2": 3.33, "asymmetry": 0.14, "isotope": "2H", "quadrupole_coupling_size_MHz": 0.23, "highest_NQR_line_MHz": 0.181}, "H11": {"Vzz_1e21_V_per_m2": 3.78, "asymmetry": 0.1, "isotope": "2H", "quadrupole_coupling_size_MHz": 0.261, "highest_NQR_line_MHz": 0.202}, "H12": {"Vzz_1e21_V_per_m2": 2.9, "asymmetry": 0.05, "isotope": "2H", "quadrupole_coupling_size_MHz": 0.2, "highest_NQR_line_MHz": 0.153}, "C1": {"Vzz_1e21_V_per_m2": 3.29, "asymmetry": 0.1}, "C2": {"Vzz_1e21_V_per_m2": 2.59, "asymmetry": 0.5}, "C3": {"Vzz_1e21_V_per_m2": 3.45, "asymmetry": 0.13}, "C4": {"Vzz_1e21_V_per_m2": 3.8, "asymmetry": 0.4}, "C5": {"Vzz_1e21_V_per_m2": 3.34, "asymmetry": 0.09}, "C6": {"Vzz_1e21_V_per_m2": 3.84, "asymmetry": 0.46}, "C7": {"Vzz_1e21_V_per_m2": 3.4, "asymmetry": 0.09}, "C8": {"Vzz_1e21_V_per_m2": 2.56, "asymmetry": 0.48}, "C9": {"Vzz_1e21_V_per_m2": 2.7, "asymmetry": 0.46}, "C10": {"Vzz_1e21_V_per_m2": 3.18, "asymmetry": 0.1}, "C11": {"Vzz_1e21_V_per_m2": 3.75, "asymmetry": 0.44}, "C12": {"Vzz_1e21_V_per_m2": 3.3, "asymmetry": 0.07}, "O1": {"Vzz_1e21_V_per_m2": -13.2, "asymmetry": 0.68, "Vzz_axis": "at 89° to its shortest bond (to C)", "isotope": "17O", "quadrupole_coupling_size_MHz": 8.15, "highest_NQR_line_MHz": 2.27}, "O2": {"Vzz_1e21_V_per_m2": -11.1, "asymmetry": 0.71, "Vzz_axis": "at 88° to its shortest bond (to C)", "isotope": "17O", "quadrupole_coupling_size_MHz": 6.86, "highest_NQR_line_MHz": 1.9}, "O3": {"Vzz_1e21_V_per_m2": -13.2, "asymmetry": 0.79, "Vzz_axis": "at 86° to the line to its nearest atom, an H", "isotope": "17O", "quadrupole_coupling_size_MHz": 8.18, "highest_NQR_line_MHz": 2.24}, "O4": {"Vzz_1e21_V_per_m2": -11.2, "asymmetry": 0.68, "Vzz_axis": "at 86° to its shortest bond (to C)", "isotope": "17O", "quadrupole_coupling_size_MHz": 6.96, "highest_NQR_line_MHz": 1.94}, "O5": {"Vzz_1e21_V_per_m2": -14.3, "asymmetry": 0.7, "Vzz_axis": "at 90° to the line to its nearest atom, an H", "isotope": "17O", "quadrupole_coupling_size_MHz": 8.88, "highest_NQR_line_MHz": 2.47}, "O6": {"Vzz_1e21_V_per_m2": -12.7, "asymmetry": 0.64, "Vzz_axis": "at 89° to its shortest bond (to C)", "isotope": "17O", "quadrupole_coupling_size_MHz": 7.87, "highest_NQR_line_MHz": 2.21}, "O7": {"Vzz_1e21_V_per_m2": -12.4, "asymmetry": 0.67, "Vzz_axis": "at 86° to its shortest bond (to C)", "isotope": "17O", "quadrupole_coupling_size_MHz": 7.69, "highest_NQR_line_MHz": 2.15}, "O8": {"Vzz_1e21_V_per_m2": -13.0, "asymmetry": 0.67, "Vzz_axis": "at 87° to its shortest bond (to C)", "isotope": "17O", "quadrupole_coupling_size_MHz": 8.04, "highest_NQR_line_MHz": 2.25}, "O9": {"Vzz_1e21_V_per_m2": -13.2, "asymmetry": 0.82, "Vzz_axis": "at 87° to the line to its nearest atom, an H", "isotope": "17O", "quadrupole_coupling_size_MHz": 8.15, "highest_NQR_line_MHz": 2.22}}}, "ground_state": {"method": "r²SCAN+rVV10", "program": "dft", "energy_above_hull_meV_per_atom": 126, "magnetic_order": "ferromagnetic", "kind_of_order_is_decided_in_this_method": false}, "notes_on_the_results": {"notes": ["In 10²¹ V/m², Vzz comes out as −5.26 (asymmetry 0.67) at Yb. That isn't given as a value, since the f shell may be partly filled, and this calculation can't be relied on for which of its orbitals are filled.", "By Löwdin's projections, O3's p orbital along the axis of Vzz holds 1.92 electrons, and the two across it 1.56 each on average; O5's p orbital along the axis of Vzz holds 1.92 electrons, and the two across it 1.56 each on average; O9's p orbital along the axis of Vzz holds 1.91 electrons, and the two across it 1.56 each on average. These counts move charge from anions to cations, so they compare only between sites with like neighbours, and to about 0.03 electron. In our tests such counts followed large changes of a gradient, but not always those of about 10%.", "Where the asymmetry is near 1, Vzz's sign and axis say little.", "The remaining notes are on the crystal's structure and ground state.", "Its volume ends 5% smaller than in the measured structure from which it began. The calculation leaves out thermal and zero-point expansion.", "The magnetic order is undecided, since the lowest states are too close to rank with confidence."]}, "run_times": {"this_property": ["r²SCAN+rVV10 single point with electric field gradients (68 atoms, 64 k-points, spin-polarised): 4.8 min on 16 vCPUs (AMD EPYC).", "r²SCAN+rVV10 single point (68 atoms, 64 k-points, spin-polarised): 6.3 min on 16 vCPUs (AMD EPYC).", "Together these used 2.9 vCPU-hours."]}}